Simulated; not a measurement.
{"what": "the Si 2p, Ge 2p and O 1s XPS lines at a defect", "defect": "a vacancy of Ge", "place": "0.5 Å into the Si₀.₇₅Ge₀.₂₅ from interface 1, strained Si₀.₇₅Ge₀.₂₅(001) under SiO₂", "stack": "SiO₂ on strained Si₀.₇₅Ge₀.₂₅(001)", "series": ["XPS lines: the Ge vacancy in a stack of SiO₂ on strained Si₀.₇₅Ge₀.₂₅(001), by its depth at interface 1, strained Si₀.₇₅Ge₀.₂₅(001) under SiO₂"], "model": "The clean cell has 208 atoms and is 10.9 × 10.9 Å in the plane. It repeats 18 Å of Si₀.₇₅Ge₀.₂₅ and 12 Å of amorphous SiO₂, with no vacuum. In the plane the Si₀.₇₅Ge₀.₂₅ has r²SCAN's lattice constant of Si (a = 5.444 Å). The alloy is ordered, but its atoms that bond to the film's anions are all Si, and so are those that bear H. Its band edges are those of a 16-atom cell of another order, which in r²SCAN lay within 0.06 eV (about 10% of the gap) of the mean of six random 64-atom ones. The film is one small, fully bonded network of about 2.2 g/cm³, which stands in for the glass. The channel's atoms with one, two and three bonds to O number 2, 5 and 2 at interface 1, and 2, 5 and 0 at interface 2. The cell has the bonds of a model of SiO₂ on Si(001). That is one of 48 networks that were annealed by switching bonds under a model of springs, with six H atoms on chosen sorts of site. The learned potential PET-MAD relaxed the lowest, and r²SCAN chose among eight for a low energy, a clean gap, a small field in the channel and a usual density. The cell was aged until 47 anneals and pushes with PET-MAD proposed nothing that r²SCAN put 0.01 eV lower. r²SCAN then relaxed its atoms and its period. A real interface has many local structures, and this is only one. The disorder of so small a cell leaves a built-in field of about 0.5 V/nm in the film, in HSE06, which shifts its levels with depth. The alloy's order has two planes of pure Si and two of half Ge in turn, which a trend with depth will follow. The three planes beside interface 2 have no Ge.", "method": "XPS binding energies by ΔSCF in VASP 6.6.1, with plane waves to 420 eV and PAW potentials, in the screened hybrid HSE06, the meta-GGA r²SCAN and the GGA PBEsol, each self-consistent. A binding energy is the total energy with one core electron taken from one atom, less the ground state's, with the atoms held. The valence electrons relax about the hole. The hole is spherical and has no spin, and the other core electrons are frozen, so there are no multiplets, spin–orbit splittings, satellites or widths. The structures were relaxed beforehand in our DFT code's HSE06. The runs have the one k-point (¼, ¼, ¼). The electron leaves the cell, and the hole's periodic images are removed by this study's own solution of Komsa and Pasquarello's model, with the layers' calculated optical permittivities. That leaves a lone hole at its nearest interface, with the thick layer on each side going on for ever, and with any layer of under 8.5 Å between them as it is. No layer has free carriers. The defect has the lowest form that a search found near its site, from starts that were built by rule or proposed by learned potentials. It's named as it was built, and its bonds show what it became. Only a few of the added and near atoms have a hole. Most near ones were picked for a bond to an added atom or for the largest change of their potential in our DFT code, so they aren't typical. Each charge has the spin that a search for lower electronic states found in our DFT code, and keeps it with the hole. Of the charges that stayed at the defect, those given are up to three that HSE06 has lowest as the Fermi level crosses the gap of Si₀.₇₅Ge₀.₂₅, with the one at its top, and the neutral one of a bare O vacancy. None under −4 was tried, and those over +4 only for some impurities and added protons. The defect's own images are removed by that model too, with static permittivities, and its cell is lined up with the clean stack at the far atoms. The PAW files are Ge_d_GW, H, O and Si_GW. VASP's warning from BRMIX comes once, as a charged cell's run starts from neutral atoms' densities, and is harmless there. Where mixing didn't settle, a run went on by direct minimisation, and any error from FEXCP is that first try's.", "known_errors": "Against measurements, this study's HSE06 values (r²SCAN's at metals) were off on average by 0.32 eV (28.4%) in 55 shifts of atoms at interfaces or defects (with the right sign in 50 of the 51 of 0.3 eV or more), 0.33 eV (12.1%) in 16 shifts between layers (with the right sign in 16 of the 16 of 0.3 eV or more) and 0.42 eV (42% of a typical shift of 1 eV) in 38 lines counted from another element's or from a metal's Fermi level. Our marks are 25% with nine right signs in ten for each of the first two groups, and 0.5 eV for the third. By those, the first misses. Without GeO₂'s values, whose miss led us to change Ge's PAW file, the first group was 0.29 eV (26.6%) off, and the first misses. 49 more measured values have no calculated one. A measured peak's assignment to a bonding is itself often inferred, and some were measured on another shell, as Ga's and Ge's 3d. Of the shifts in the first two groups, Si's 36 were 0.20 eV (10.8%) off; Ge's 5 were 0.70 eV (39%) off, too small; O's 12 were 0.50 eV (32.1%) off. As a test of the frozen core, HSE06's shifts between gas molecules were set against all-electron ΔSCF in PySCF: Si 2p was, on average over 5 shifts, 0.26 eV (12%) too large; Ge 2p was, on average over 4 shifts, 0.04 eV (1%) too large; O 1s was, on average over 15 shifts, 0.02 eV (1%) off. In r²SCAN, a cell of twice the area moved six shifts in three clean stacks by up to 0.04 eV (4% of a shift of 1 eV), and a 4 × 4 mesh of k-points by up to 0.01. A shift between two layers includes this model's interface dipole. Its error can only be judged from the band offsets, which have the functional's own error too. Over this study's defects the size checks average 0.02, 0.03 and 0.07 eV at charges 0, ±1 and ±2 (about 9, 3 and 6% of the initial-state changes), though far-reaching forms have none. At ±3 and ±4, where few have one, the correction for the defect's images averages 0.4 eV (25%). No higher charge has one, so those are the least sure. ", "notes": ["With the defect in charge 0, O200 lies 2.2 Å from its own site in the clean stack."], "conventions": "A shift is positive where the binding energy is higher, and counts from a layer's mean line in the clean stack: Si 2p and Ge 2p from that of the Si₀.₇₅Ge₀.₂₅ and O 1s from that of the amorphous SiO₂. A mean line is that of the layer's regular inner atoms, with their mean initial state and the mean screening of up to three of them. A shift's initial-state part is that of the core's Kohn–Sham level in the ground state, and its final-state part is the rest, which comes from how the hole is screened. Each binding energy is calculated as a difference from the same line in a gas, and put on an absolute scale by the measured Si 2p at 107.3 eV in SiH₄ (as given in Ozaki, arXiv:1607.05544, 2016) and O 1s at 539.9 eV in H₂O (as given in Huang, J. Chem. Theory Comput., 20, 7990, 2024). A shift uses no measured value. The valence edge of Si₀.₇₅Ge₀.₂₅ is its bulk's, at the layer's middle in the clean stack, in each functional's own bands, and a crystal's includes spin–orbit coupling. Its distance from this cell's last filled level is our DFT code's, with r²SCAN's for PBEsol. A measurement from the Fermi level is higher by that level's height over the edge. An IAO charge is an atom's charge in our DFT code's intrinsic atomic orbitals, in HSE06, without the hole. Atoms keep their numbers in the clean stack. A depth counts from the plane that divides two layers, which an interface's own atoms can lie on either side of. Both interfaces are strained Si₀.₇₅Ge₀.₂₅(001) under SiO₂. Added atoms follow the last. A change is an atom's binding energy with the defect, less its own in the clean stack. Places in Å count from the defect's centre, with z across the layers. A size check is what a cell of twice the area, relaxed again, would add to a line's initial-state part, going by the potential at that atom in our DFT code's HSE06. The values don't include it.", "mean_lines_of_the_clean_stack": [{"line": "Si 2p", "layer": "Si₀.₇₅Ge₀.₂₅", "inner_atoms": 56, "of_which_a_hole_counts_in_the_mean": 1, "shift_eV": "the zero", "Si 2p binding energy from the valence edge of Si₀.₇₅Ge₀.₂₅, eV": {"HSE06": 99.41, "r²SCAN": 99.53, "PBEsol": 99.84}, "standard_deviation_of_their_initial_state_shifts_in_PBEsol_eV": 0.09, "slope_of_the_layer's_initial_state_shifts_along_z_in_PBEsol_eV_per_nm": -0.04, "part of the line that is screening by the other layers, in the continuum model, eV": 0.02}, {"line": "Ge 2p", "layer": "Si₀.₇₅Ge₀.₂₅", "inner_atoms": 16, "of_which_a_hole_counts_in_the_mean": 1, "shift_eV": "the zero", "Ge 2p binding energy from the valence edge of Si₀.₇₅Ge₀.₂₅, less that of gaseous GeH₄ from the vacuum, eV": {"HSE06": -7.94, "r²SCAN": -7.82, "PBEsol": -7.57}, "standard_deviation_of_their_initial_state_shifts_in_PBEsol_eV": 0.03, "slope_of_the_layer's_initial_state_shifts_along_z_in_PBEsol_eV_per_nm": -0.04, "part of the line that is screening by the other layers, in the continuum model, eV": 0.03}, {"line": "Si 2p", "layer": "amorphous SiO₂", "inner_atoms": 17, "of_which_a_hole_counts_in_the_mean": 3, "shift_eV": {"HSE06": 4.19, "r²SCAN": 4.3, "PBEsol": 3.9}, "Si 2p binding energy from the valence edge of Si₀.₇₅Ge₀.₂₅, eV": {"HSE06": 103.6, "r²SCAN": 103.83, "PBEsol": 103.75}, "standard_deviation_of_their_initial_state_shifts_in_PBEsol_eV": 0.22, "slope_of_the_layer's_initial_state_shifts_along_z_in_PBEsol_eV_per_nm": 0.67, "part of the line that is screening by the other layers, in the continuum model, eV": -0.24}, {"line": "O 1s", "layer": "amorphous SiO₂", "inner_atoms": 28, "of_which_a_hole_counts_in_the_mean": 3, "shift_eV": "the zero", "O 1s binding energy from the valence edge of Si₀.₇₅Ge₀.₂₅, eV": {"HSE06": 532.59, "r²SCAN": 532.88, "PBEsol": 533.03}, "standard_deviation_of_their_initial_state_shifts_in_PBEsol_eV": 0.15, "slope_of_the_layer's_initial_state_shifts_along_z_in_PBEsol_eV_per_nm": 0.67, "part of the line that is screening by the other layers, in the continuum model, eV": -0.24}], "the_same_atoms_in_the_clean_stack": [{"atom": "Si96", "place": "2.2 Å into the Si₀.₇₅Ge₀.₂₅ from interface 1", "bonds_angstrom": {"Si104": 2.307, "Si87": 2.35, "Si88": 2.368, "Ge103": 2.396}, "iao_charge": -0.08, "Si 2p shift, eV": {"HSE06": -0.14, "r²SCAN": -0.15, "PBEsol": -0.15}, "parts_of_PBEsol's_shift_eV": {"initial_state": -0.23, "final_state": 0.08}}, {"atom": "Ge95", "place": "2.1 Å into the Si₀.₇₅Ge₀.₂₅ from interface 1", "bonds_angstrom": {"Si98": 2.299, "Si84": 2.393, "Si85": 2.416, "Ge103": 2.489}, "iao_charge": -0.18, "Ge 2p shift, eV": {"HSE06": -0.09, "r²SCAN": -0.1, "PBEsol": -0.1}, "parts_of_PBEsol's_shift_eV": {"initial_state": -0.13, "final_state": 0.03}}, {"atom": "O200", "place": "1.8 Å into the amorphous SiO₂ from interface 1", "bonds_angstrom": {"Si117": 1.624, "Si105": 1.646}, "bond_angles_degrees": [133], "iao_charge": -0.91, "O 1s shift, eV": {"HSE06": -0.78, "r²SCAN": -0.79, "PBEsol": -0.8}, "parts_of_PBEsol's_shift_eV": {"initial_state": 0.02, "final_state": -0.82}}], "with_the_defect": [{"charge": "0", "net_spin_moment_mu_B": 0, "Fermi levels at which our DFT code's HSE06 has it lowest of the charges that stayed at the defect, in eV over the valence edge of Si₀.₇₅Ge₀.₂₅ where that layer comes nearest, in a gap of 0.91 eV": [0.0, 0.91], "place": "0.5 Å into the Si₀.₇₅Ge₀.₂₅ from interface 1", "new_bonds_angstrom": {"Ge95–Si96": 2.66, "Si105–Si117": 2.39, "Si125–O200": 1.64}, "broken_bonds_angstrom": {"Si117–O200": 3.21}, "atoms_with_a_hole": [{"atom": "Si96", "which": "2.2 Å from the defect's centre", "place": "2.3 Å into the Si₀.₇₅Ge₀.₂₅ from interface 1", "bonds_angstrom": {"Si87": 2.357, "Si88": 2.386, "Si104": 2.436, "Ge95": 2.662}, "iao_charge": -0.07, "Si 2p shift, eV": {"HSE06": 0.19, "r²SCAN": 0.12, "PBEsol": 0.08}, "parts_of_PBEsol's_shift_eV": {"initial_state": 0.25, "final_state": -0.17}, "change_eV": {"HSE06": 0.34, "r²SCAN": 0.27, "PBEsol": 0.23}, "parts_of_PBEsol's_change_eV": {"initial_state": 0.47, "final_state": -0.24}, "size_check_eV": -0.03}, {"atom": "Ge95", "which": "2.4 Å from the defect's centre", "place": "2.3 Å into the Si₀.₇₅Ge₀.₂₅ from interface 1", "bonds_angstrom": {"Si84": 2.413, "Si85": 2.436, "Si98": 2.44, "Si96": 2.662}, "iao_charge": -0.19, "Ge 2p shift, eV": {"HSE06": 0.07, "r²SCAN": 0.0, "PBEsol": -0.03}, "parts_of_PBEsol's_shift_eV": {"initial_state": 0.02, "final_state": -0.05}, "change_eV": {"HSE06": 0.17, "r²SCAN": 0.1, "PBEsol": 0.07}, "parts_of_PBEsol's_change_eV": {"initial_state": 0.15, "final_state": -0.08}, "size_check_eV": -0.01}, {"atom": "O200", "which": "1.5 Å from the defect's centre", "place": "1.0 Å into the amorphous SiO₂ from interface 1", "bonds_angstrom": {"Si125": 1.636, "Si105": 1.65}, "bond_angles_degrees": [152], "iao_charge": -0.91, "O 1s shift, eV": {"HSE06": -0.56, "r²SCAN": -0.58, "PBEsol": -0.59}, "parts_of_PBEsol's_shift_eV": {"initial_state": 0.28, "final_state": -0.87}, "change_eV": {"HSE06": 0.22, "r²SCAN": 0.21, "PBEsol": 0.21}, "parts_of_PBEsol's_change_eV": {"initial_state": 0.26, "final_state": -0.05}, "size_check_eV": -0.01}], "near_atoms_angstrom": {"O200": [-0.13, 0.1, 1.49], "Si96": [0.93, 0.67, -1.83], "Ge95": [-0.95, -1.22, -1.81], "Si105": [-1.43, 1.1, 1.64], "Si125": [0.92, -1.01, 2.08], "O191": [2.41, -0.65, 1.56], "O152": [0.45, -2.48, 1.58], "Si104": [2.16, 2.33, -0.55], "Si100": [-2.65, 2.06, -0.24], "O174": [-0.93, 2.61, 2.12], "O196": [3.0, 1.75, 0.72], "Si98": [-2.63, -2.43, -0.53], "O203": [-1.93, -3.2, 0.71], "O144": [1.32, 3.63, 0.04], "Si87": [-0.11, 2.32, -3.15], "Si131": [3.58, 0.49, 1.55], "O201": [1.03, -0.98, 3.7]}, "PBEsol's initial-state changes of the near atoms' lines, with no hole, eV": {"O200 1s": 0.26, "Si96 2p": 0.47, "Ge95 2p": 0.15, "Si105 2p": 0.22, "Si125 2p": 0.08, "O191 1s": -0.03, "O152 1s": 0.03, "Si104 2p": 0.33, "Si100 2p": 0.37, "O174 1s": 0.0, "O196 1s": -0.06, "Si98 2p": 0.46, "O203 1s": 0.07, "O144 1s": 0.07, "Si87 2p": -0.06, "Si131 2p": 0.01, "O201 1s": -0.12}}], "agreement_of_the_functionals_on_the_changes": {"margin": 0.1, "all methods": {"on_each_atom's_sign": {"agree": 2, "disagree": 0, "too_close_to_tell": 1}, "on_each_pair's_order": {"agree": 1, "disagree": 0, "too_close_to_tell": 2}}, "r²SCAN against HSE06": {"on_each_atom's_sign": {"agree": 2, "disagree": 0, "too_close_to_tell": 1}, "on_each_pair's_order": {"agree": 1, "disagree": 0, "too_close_to_tell": 2}, "mean_difference": -0.05, "mean_absolute_difference_as_percent_of_the_mean_size": 20.5, "mean_absolute_difference_in_changes_between_atoms_as_percent_of_their_mean_size": 35.3}, "PBEsol against HSE06": {"on_each_atom's_sign": {"agree": 2, "disagree": 0, "too_close_to_tell": 1}, "on_each_pair's_order": {"agree": 1, "disagree": 0, "too_close_to_tell": 2}, "mean_difference": -0.0733, "mean_absolute_difference_as_percent_of_the_mean_size": 30.1, "mean_absolute_difference_in_changes_between_atoms_as_percent_of_their_mean_size": 58.8}}, "median minutes for one hole on 32 CPUs, with each functional starting from the last one's orbitals": {"PBEsol": 3.4, "r²SCAN": 4.0, "HSE06": 19.0}, "run_times": ["single points of the ground state in VASP, in PBEsol, then r²SCAN, then HSE06, 2 runs (207 to 208 atoms): 1,311 to 2,430 s each on 32 vCPUs (AMD EPYC).", "single points with a core hole in VASP, in PBEsol, then r²SCAN, then HSE06, 14 runs (207 to 208 atoms): 1,043 to 2,847 s each on 32 vCPUs (AMD EPYC, Intel Xeon)."]}